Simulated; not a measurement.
{"formula": "HfMnGe", "space_group": "I4/mmm", "property": "altermagnetism and spin splitting", "method": {"name": "r²SCAN", "program": "The DFT code and BoltzTraP2 26.3.1", "known_error": "Its classing of a given order agreed with a second analysis for all 137 antiferromagnets in our tests, and r²SCAN overstated the largest splitting by 40% in the one metal that we set against photoemission (Yang et al., arXiv:2405.12575)."}, "notes": ["These values belong to the calculated collinear order, which may well not be the real one, and another order would have others.", "In the calculated order, spins are opposed in all of the Mn–Mn pairs at 2.69 Å and in none at 3.80 Å. The real crystal's pattern can be another.", "The remaining notes are on the crystal's structure and ground state.", "r²SCAN can give a metal moments that are too large, or that the real one lacks, and can choose the wrong order.", "r²SCAN's large moments on Mn made several metals' volumes over 5% too large in our tests."], "structure": {"cell": {"a": 3.798, "c": 13.96}, "sites": [["Hf", "4e", 0, 0, 0.173], ["Mn", "4c", 0, 0.5, 0], ["Ge", "4e", 0, 0, 0.371]], "relaxed_in": "r²SCAN", "starting_structure": "a calculated one from the Alexandria database"}, "values": {"is_altermagnet": true, "largest_spin_moment_within_a_sphere_μB": 3.51, "wave_type": "d", "mean_splitting_in_the_top_1_eV_of_filled_states_eV": 0.31, "mean_splitting_in_the_bottom_1_eV_of_empty_states_eV": 0.34, "largest_splitting_in_those_filled_states_eV": 1.363, "largest_spin_polarisation_of_a_current_percent": 41, "is_clearly_below_other_sorts_of_order": null, "best_other_order_less_best_altermagnet_meV_per_magnetic_atom": 14}, "ground_state": {"method": "r²SCAN", "program": "dft", "energy_above_hull_meV_per_atom": 57, "magnetic_order": "antiferromagnetic"}, "notes_on_the_results": {"notes": ["It is an altermagnet, of d-wave type. No translation or inversion takes one spin's atoms to the other's, but a fourfold rotation does. So the two spins' bands are split, with a sign that changes across two surfaces through Γ. Of the orders that were searched, the best that isn't an altermagnet lies 14 meV per Mn higher. An order that alternates from cell to cell is no altermagnet. For each of the 3 distinct ways to double the cell, the one that is most like this order was also run, with no atom moved from this order's own relaxed structure. The lowest of those, which alternates across the (001) planes, lies 25 meV per Mn higher. The energy that is given for the best other order counts the lowest of the doubled cells too.", "The splittings leave out spin–orbit coupling, and are between each band and the same band of the other spin at its k-point. A mean splitting is over a mesh of 1,009 k-points that is skewed to keep off the planes where symmetry allows no splitting. The largest splitting found in the top 1 eV of the filled states is 1.36 eV, between −0.18 and +1.19 eV from the Fermi level, at a point near k = (0.5, 0, 0). Bands are paired in order of energy, which understates a splitting where they cross. By BoltzTraP2, at 300 K and with one relaxation time for both spins, a current is polarised by up to 41%, one way along [0 1 0] and the other way along [1 0 0]. Here k is in the reciprocal axes of the conventional cell.", "The remaining notes are on the crystal's structure and ground state.", "The crystal lies 57 meV per atom above another structure of this formula, one from the Materials Project in space group P-62m."]}, "run_times": {"this_property": ["r²SCAN single point with band energies (6 atoms, 1,024 k-points, bands at 504 k-points, spin-polarised): 42 s on 16 vCPUs (Intel Xeon).", "BoltzTraP2, band interpolation and Boltzmann transport for one spin (6 atoms, 5 bands, 363 irreducible k-points): 4 s on 16 vCPUs (AMD EPYC).", "r²SCAN single point, 2 runs (spin-polarised): 38 s (6 atoms, 576 k-points) and 57 s (12 atoms, 288 k-points) on 4 vCPUs (Intel Xeon).", "r²SCAN single point, 2 runs (12 atoms, 288 k-points, spin-polarised): 36 to 64 s each on 16 vCPUs (Intel Xeon).", "Together these used 45 vCPU-minutes."]}}